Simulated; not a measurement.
{"fragment": "dmbd", "formula": "C6H10", "abbreviations": {"dmbd": "2,3-dimethylbutadiene, C6H10"}, "face": "CsCl-type RuSi(110)", "about": "Part of a network of reactions for the thermal atomic layer deposition of RuSi on itself. The slab was cut from the crystal at rev-vdW-DF2's lattice (a = 2.931 Å), and is 6.3 Å thick, with its lowest 50% of atoms held and Ru and Si outermost. In rev-vdW-DF2 it had the lowest surface energy of 8 endings of 5 low-index faces that aren't polar, each in its smallest cell, at chemical potentials midway between those of the film's equilibria with its two neighbouring solids. In rev-vdW-DF2's tests of this slab with Cl, CO and an adatom, a finer k-mesh than the energies' moved an energy of adsorption by up to 0.03 eV (1.5%), a wider cell (where the site was the same) by 0.02 eV (1.1%), and more held layers by 0.04 eV (2.2%), where the percentages are of those energies' mean size. The film is taken to be this form of the crystal, though it may grow in another, or be amorphous.", "method": "Plane-wave PAW DFT. rev-vdW-DF2 made the structures and vibrations, from starts that learned potentials proposed, and r²SCAN+rVV10, optB88-vdW and RPBE are single points on those structures. optB88-vdW is close kin to rev-vdW-DF2, so their agreement shows little, and RPBE has no dispersion, so it binds large fragments too weakly. A star marks what is adsorbed. Each fragment is alone in its cell on a clean face, where a film that grows is crowded and rough. Energies are electronic, with no zero-point energy unless they say so. The slab is Ru32Si32, with its lowest 32 atoms held, in a cell of 0.97 nm² by 22.5 Å, with a dipole correction. Its k-mesh is 2×2 shifted for structures and 3×3 for energies, which are extrapolated from a Gaussian smearing of 0.2 eV. Each energy had a search for lower electronic states. rev-vdW-DF2's also tested for a magnet, and the other methods have spin only where it found one. Free molecules and solids were relaxed in rev-vdW-DF2 too, in cells and meshes of their own, and each method has one cutoff for them and the slab. Atoms count as bonded within 1.22 times the sum of their covalent radii plus 0.1 Å, and hollows of different stacking aren't told apart. Wavenumbers are with the slab held still, so by the reduced mass the stretch of a bond to one of its atoms is too low, by up to about half where that atom is much the lighter.", "search": "The learned potential PET-MAD relaxed 112 starts, which were made by docking it at random sites. It then tried 96 changes to the lowest. Another learned potential relaxed 144 more starts. DFT relaxed 3 of the proposed structures.", "known_errors": ["Against 9 binding energies of H, O and small molecules on Ru, Rh and Ir, derived from measurements, the mean absolute error was 0.33 eV (29% of the mean size) in rev-vdW-DF2, 0.49 (43%) in r²SCAN+rVV10, 0.33 (29%) in optB88-vdW and 0.29 (25%) in RPBE. In rev-vdW-DF2, all of them were too strong. RPBE's error is mostly that of NH₃ and two alkanes, which it binds too weakly or not at all. In rev-vdW-DF2, 7 differences between them of over 0.2 eV (0.61 on average) were 25% off, and 100% had the right sign. So rev-vdW-DF2 missed our pass mark (0.2 eV and 25%, with differences under 50% off and 85% right in sign). Trends between faces are barely tested. No measured case had a halogen, a precursor or a large ligand, or was on Mo or a compound.", "A random 75 early fragments were searched again, about three times as hard and from another seed. In rev-vdW-DF2 that found a state over 0.1 eV lower (3% of a mean formation energy) in 6 of them, by at most 0.8 eV. The larger ones among them had had about 50 to 65 starts on PET-MAD, where later ones have 112."], "adsorption_energy_eV": {"reaction": "dmbd(g) → dmbd*", "rev-vdW-DF2": -1.52, "r²SCAN+rVV10": -1.63, "optB88-vdW": -1.41, "RPBE": 0.1, "range": "1.73 eV, 148% of their mean size (0.22 eV without RPBE)", "signs": "differ, but only by RPBE's"}, "formation_energy_eV": {"reaction": "6 CH4(g) → dmbd* + 7 H2(g)", "rev-vdW-DF2": 4.29, "r²SCAN+rVV10": 4.88, "optB88-vdW": 4.33, "RPBE": 6.61, "range": "2.32 eV, 46% of their mean size (0.59 eV without RPBE)", "signs": "agree"}, "desorption": {"about": "Whole, by detailed balance with an ideal gas, assuming that every collision sticks with no barrier, on 15 sites a nm². It may react sooner. The adsorbate's atoms vibrate harmonically on a rigid slab, with imaginary modes and those under 50 cm⁻¹ raised to that, which understates the entropy of what is loosely bound.", "°C": [200, 300, 400], "rev-vdW-DF2_zero_point_change_on_adsorbing_eV": 0.04, "free_energy_of_adsorption_at_10_Pa_eV": {"rev-vdW-DF2": [-0.06, 0.24, 0.54], "r²SCAN+rVV10": [-0.17, 0.12, 0.42], "optB88-vdW": [0.05, 0.34, 0.64]}, "log10_rate_constant_per_s": {"rev-vdW-DF2": [3.4, 6.0, 7.9], "r²SCAN+rVV10": [2.1, 5.0, 7.0], "optB88-vdW": [4.5, 6.9, 8.7], "range": [2.4, 1.9, 1.7]}, "unbound_at_this_structure_or_too_weakly_bound_for_a_rate_in": ["RPBE"]}, "in_rev-vdW-DF2": {"bonded": "C to 1 Ru (×4)", "bonds_to_the_slab_Å": {"C1–Ru(s)": [2.25], "C4–Ru(s)": [2.38], "C9–Ru(s)": [2.38], "C10–Ru(s)": [2.25]}, "own_bonds_Å": {"C1–C4": 1.42, "C4–C5": 1.52, "C4–C9": 1.51, "C9–C10": 1.42, "C9–C13": 1.52}, "bader_charge_e": -0.22, "bader_charges_e": {"C1": -0.14, "C4": -0.08, "C5": 0.03, "C9": -0.08, "C10": -0.14, "C13": 0.03}, "work_function_eV": {"clean": 5.14, "with_it": 4.18}, "d_band_centre_of_the_bonded_atoms_when_clean_eV": -1.33, "largest_move_of_a_slab_atom_Å": 0.22, "wavenumbers_cm-1": "72 94 114 194 217 265 280 323 335 339 403 441 445 467 555 689 768 781 887 924 924 946 983 985 1006 1011 1156 1215 1319 1323 1354 1364 1410 1421 1432 1448 1468 1471 2914 2921 2971 2980 3012 3015 3017 3022 3091 3096", "poses_and_their_eV_above_it_on_the_structures_mesh": [["C to 1 Ru (×4)", 0.0], ["C to 1 Ru (×4)", 0.02], ["C to 1 Si; C to 1 Ru (×3)", 0.46]], "structure_Å": "C1 0.00 0.00 2.21; H2 0.62 0.82 2.59; H3 -1.07 0.17 2.34; C4 0.55 -1.30 2.28; C5 1.91 -1.43 2.95; H6 2.53 -2.25 2.54; H7 1.76 -1.63 4.02; H8 2.48 -0.50 2.85; C9 -0.32 -2.53 2.28; C10 -1.73 -2.45 2.21; H11 -2.24 -1.49 2.34; H12 -2.29 -3.30 2.59; C13 0.26 -3.76 2.95; H14 1.24 -4.08 2.54; H15 0.40 -3.56 4.02; H16 -0.43 -4.61 2.85; Ru(s) 0.53 -0.43 0.07; Ru(s) -1.15 -2.81 0.07"}, "run_times": ["a search for a fragment's poses with the learned potential PET-MAD (80 atoms): 522 s on 16 vCPUs (Intel Xeon).", "relaxations with a learned potential, and not DFT (80 atoms): 24 s on one shared H100.", "rev-vdW-DF2 relaxation of a slab, 4 runs (64 to 80 atoms): 22 to 160 s each on 16 vCPUs (AMD EPYC, Intel Xeon).", "rev-vdW-DF2 single point on a slab, with a search for lower electronic states, 3 runs (64 to 80 atoms): 13 to 450 s each on 16 vCPUs (AMD EPYC, Intel Xeon).", "r²SCAN+rVV10 single point on a slab, with a search for lower electronic states, 2 runs (64 to 80 atoms): 57 to 100 s each on 16 vCPUs (AMD EPYC).", "optB88-vdW single point on a slab, with a search for lower electronic states, 2 runs (64 to 80 atoms): 25 to 30 s each on 16 vCPUs (AMD EPYC).", "RPBE single point on a slab, with a search for lower electronic states, 2 runs (64 to 80 atoms): 15 to 25 s each on 16 vCPUs (AMD EPYC).", "rev-vdW-DF2 force constants of an adsorbate by finite differences in the DFT code, 3 runs (80 atoms): 258 to 702 s each on 16 vCPUs (AMD EPYC)."]}